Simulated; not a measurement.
{"formula": "MgAl2", "space_group": "I4_1/amd", "property": "optical response and colour of a metal", "method": {"name": "r²SCAN", "program": "dft", "known_error": "In our tests on 21 metals, its reflectance near 633 nm missed the measured one by 4 percentage points in the median, but by 19 to 28 in copper, TiN and AuAl₂, and in an earlier test by 38 in VN."}, "notes": ["The spectrum is that of independent particles, without local fields or spin–orbit coupling. The free electrons' damping isn't calculated, but taken as 0.1 eV. The transitions between bands are smeared by 0.1 eV, and their lifetimes, which would smooth peaks and dips, are left out.", "A reflectance is a flat surface's at normal incidence, and the colour is that of its mirror reflection in daylight. They and ε are means over polarisations. The film is free-standing and has that mean ε, and the sunlight is AM1.5G. The sphere is far smaller than the wavelength, and a value for a range is a mean over photon energy. The dip is the lowest clear local minimum from 390 to 750 nm, and its place is only rough.", "The lowest plasmon is taken as the first energy at which ε₁ rises through zero with an ε₂ under 2, or under 5 if that zero is sharp. The strongest peak of energy loss can lie far higher. Over 8 eV ε₁ often grazes zero, so the plasmon can be many eV wide, and another zero could have counted. Its energy hasn't been tested against measurement.", "The remaining notes are on the crystal's structure and ground state.", "A real form can lie above another if it is made at high pressure or temperature. DFT can also misrank two forms, as r²SCAN puts rutile above anatase, and hcp Co above bcc."], "caution": "The crystal's structure or ground state is in some doubt; see the notes after the results.", "values": {"unscreened_plasma_energy_of_free_electrons_eV": 8.9, "least_unscreened_plasma_energy_over_polarisations_eV": 8.49, "polarisation_of_plasmon_and_onset": "none, as they are those of the mean ε", "lowest_plasmon_eV": 14.41, "interband_onset_eV": null, "reflectance_percent": {"450 nm": 88, "550 nm": 87, "633 nm": 85, "650 nm": 84}, "permittivity_at_633_nm": {"ε1": -42, "ε2": 30}, "dip_in_reflectance": {"wavelength_nm": 740, "reflectance_percent": 82}, "interband_ε2": {"0.5 eV": 132, "0.75 eV": 84, "1 eV": 56, "1.25 eV": 39, "1.5 eV": 34, "2 eV": 27, "3 eV": 6.7, "5 eV": 1.4}, "plasmonic_quality_−ε1/ε2_at_633_nm": 1.4, "colour_CIELAB": {"L*": 95, "a*": -1, "b*": -1, "C*": 1}, "sunlight_absorbed_by_an_opaque_piece_percent": 13, "daylight_through_a_10_nm_film_percent": 10, "width_of_hyperbolic_range_eV": 0.0, "absorption_of_a_small_sphere_in_water_um2_per_um3": {"400 to 700 nm": 4.0, "700 to 1350 nm": 1.4}, "mean_interband_ε2_from_800_to_2500_nm": 62}, "structure": {"origin_choice": 2, "cell": {"a": 4.142, "c": 24.957}, "sites": [["Mg", "8e", 0, 0.25, 0.2932], ["Al", "8e", 0, 0.25, 0.1255], ["Al", "8e", 0, 0.25, 0.7931]], "relaxed_in": "r²SCAN", "starting_structure": "a calculated one from the Materials Project"}, "ground_state": {"method": "r²SCAN", "program": "dft", "energy_above_hull_meV_per_atom": 35, "magnetic_order": "none"}, "notes_on_the_results": {"notes": ["The free electrons' plasma energy is 8.90 eV (9.1 across c and 8.5 along c). With the transitions between bands, the lowest plasmon lies at 14.41 eV, where the mean ε₁ rises through zero and ε₂, with the free electrons' part, is 0.05.", "The mean ε₂ of the transitions between bands is already over 1 at 0.3 eV, the lowest energy that is looked at, so no onset is given. A clear window, in which it stays under 1 just above the plasmon, is looked for only where the plasmon lies under 5 eV.", "At 633 nm, depending on the polarisation, it reflects 84% across c and 87% along c, a contrast of 3 points.", "The absorption of a small sphere of it in water has no strong, clear peak between 0.5 and 5 eV, but rises to 48 μm² per μm³ by 5 eV. The sphere's plasmon needs ε₁ near −3.5 and a small ε₂.", "The remaining notes are on the crystal's structure and ground state.", "The crystal lies 35 meV per atom above another structure of this formula, one from the Materials Project in space group P6_3/mmc."]}, "run_times": {"this_property": ["r²SCAN single point with independent-particle optics (12 atoms, 288 k-points, 63 empty bands): 4.9 min on 4 vCPUs (AMD EPYC)."]}}